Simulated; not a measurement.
{"formula": "V12WAl3", "space_group": "Pmmm", "property": "electric field gradients and quadrupole couplings", "method": {"name": "r²SCAN", "program": "dft", "known_error": "In our tests on 74 crystals, none a known magnet or with a U, 83 quadrupole couplings lay typically 10% from the measured ones, but small ones can be far off, and in four salts with nearly degenerate d orbitals Fe's Mössbauer splittings were mostly 1.6 to 3 times too large."}, "notes": ["The gradients are for atoms at rest. Vzz is the tensor's principal value of largest size. A coupling is the size of eQVzz/h, for the isotope's tabulated quadrupole moment Q (Stone, IAEA, INDC(NDS)-0833, 2021). A site's number counts its element's sites in the structure's order.", "Spin–orbit coupling is left out, which can move the gradients at and beside W. In our tests it moved some heavy elements' by next to nothing, and Bi's in Bi₂Se₃ by over half.", "We haven't compared a gradient at W with measurement, so the known error doesn't cover it.", "The gradients are those of the magnetic state, whose order, uneven filling of the orbitals or slight distortion can give a site a gradient or an asymmetry that the structure's symmetry forbids. Where it makes a site's atoms differ, the largest is given. An NQR line leaves out the hyperfine field of that order, which would split it."], "caution": "Some of these results are doubtful; see the notes after them.", "structure": {"cell": {"a": 4.777, "b": 4.844, "c": 9.524}, "sites": [["V", "2i", 0.253, 0, 0], ["V", "2j", 0.2634, 0, 0.5], ["V", "2r", 0, 0.5, 0.1269], ["V", "2r", 0, 0.5, 0.3761], ["V", "4v", 0.5, 0.2524, 0.2501], ["W", "1f", 0.5, 0.5, 0], ["Al", "1h", 0.5, 0.5, 0.5], ["Al", "2q", 0, 0, 0.251]], "relaxed_in": "r²SCAN", "starting_structure": "a calculated one from the Alexandria database"}, "values": {"sites": {"V1": {"Vzz_1e21_V_per_m2": -3.29, "asymmetry": 0.99, "isotope": "51V", "quadrupole_coupling_size_MHz": 4.13, "highest_NQR_line_MHz": 0.792}, "V2": {"Vzz_1e21_V_per_m2": 5.1, "asymmetry": 0.07, "isotope": "51V", "quadrupole_coupling_size_MHz": 6.42, "highest_NQR_line_MHz": 1.37}, "V3": {"Vzz_1e21_V_per_m2": 4.75, "asymmetry": 0.81, "isotope": "51V", "quadrupole_coupling_size_MHz": 5.97, "highest_NQR_line_MHz": 1.19}, "V4": {"Vzz_1e21_V_per_m2": 5.09, "asymmetry": 0.3, "isotope": "51V", "quadrupole_coupling_size_MHz": 6.4, "highest_NQR_line_MHz": 1.36}, "V5": {"Vzz_1e21_V_per_m2": 2.6, "asymmetry": 0.88, "isotope": "51V", "quadrupole_coupling_size_MHz": 3.27, "highest_NQR_line_MHz": 0.641}, "W": {"Vzz_1e21_V_per_m2": -5.66, "asymmetry": 0.81}, "Al1": {"Vzz_1e21_V_per_m2": 0.22, "asymmetry": 0.96, "Vzz_axis": "along b", "isotope": "27Al", "quadrupole_coupling_size_MHz": 0.777, "highest_NQR_line_MHz": 0.207}, "Al2": {"Vzz_1e21_V_per_m2": -0.19, "asymmetry": 0.83, "Vzz_axis": "along a", "isotope": "27Al", "quadrupole_coupling_size_MHz": 0.688, "highest_NQR_line_MHz": 0.187}}}, "ground_state": {"method": "r²SCAN", "program": "dft", "energy_above_hull_meV_per_atom": 84, "magnetic_order": "antiferromagnetic", "kind_of_order_is_decided_in_this_method": false}, "notes_on_the_results": {"notes": ["By Löwdin's projections, Al1's p orbital along the axis of Vzz holds 0.92 electrons, and the two across it 0.94 each on average; Al2's p orbital along the axis of Vzz holds 0.94 electrons, and the two across it 0.94 each on average. These counts move charge from anions to cations, so they compare only between sites with like neighbours, and to about 0.03 electron. In our tests an imbalance of under 0.2 electron followed the gradient poorly.", "At V1, V2, V3, V4, V5 and W, a coarser mesh of k-points may change the gradient by up to a quarter, or by 0.04 × 10²¹ V/m² where it is small.", "Where the asymmetry is near 1, Vzz's sign and axis say little.", "The remaining notes are on the crystal's structure and ground state.", "The magnetic order is undecided, since the lowest states are too close to rank with confidence. Only some starts reach its moments, and DFT often gives such a metal moments that the real one lacks, so this one's may not be real."]}, "run_times": {"this_property": ["r²SCAN single point with electric field gradients, 2 runs (32 atoms, spin-polarised): 89 s (147 k-points) and 2.1 min (243 k-points) on 16 vCPUs (AMD EPYC).", "r²SCAN single point (32 atoms, 243 k-points, spin-polarised): 2.6 min on 16 vCPUs (AMD EPYC).", "Together these used 1.7 vCPU-hours."]}}